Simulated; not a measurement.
{"material": "amorphous SiO₂/largely crystalline HfO₂ with an oxide layer of 75% La and 25% Sm", "family": "dipole layers between amorphous silica and largely crystalline hafnia", "design": {"dopant": "La", "codopant": "Sm", "share": 25}, "added_cations_1e14_per_cm2": {"La": 5.44, "Sm": 1.81}, "method": "Learned potentials made this structure. NEP89 quenched the two films, and PET-MAD relaxed them, and then, with every mass set to 25 u, melted the middle of the stack at 5000 K, held it at 3200 K for 4.5 ps, cooled it to 1400 K in 9 ps and then to 100 K, and relaxed it. r²SCAN in our DFT code at 500 eV (PAW, Γ point, dipole correction) then relaxed it for up to 12 steps, towards 0.12 eV/Å. Atoms tagged 0 stayed where the potentials put them, and those tagged 2 moved as one body. The undoped stacks' and crystalline oxides' values were calculated beforehand in our DFT code, with the same PAW files. A threshold shift is the vacuum step of a blank, which is the same stack with a layer of HfO₂, less this stack's. The learned potential is poor for open 4f shells, so it melted Y in place of Sm, and only the DFT relaxation tells the two apart. There Sm is trivalent, with its 4f electrons held in the core, so their levels are left out of the gap.", "check_against_measurements": "This method missed its check: for six elements, differences between mean shifts were 0.32 V off, where 0.25 was allowed and predicting no change gives 0.44. That supports a large change's direction, and not its size. The other quantities are unchecked. No measured shift was compared for Sm.", "limits": "There is no silicon channel, gate metal or fixed charge, and the layer was put at the interface by hand. The potentials have no explicit long-range electrostatics. PET-MAD's energies favour large dipoles more than r²SCAN's do, so it probably exaggerates differences between layers. The slab's free faces can set its gap. The melt's height is fixed by an assumed volume for each oxide, which the added thickness mostly repeats.", "note": "This is one small glass. Its step scatters from glass to glass by 0.6 to 1.2 V, depending on the layer, so only the mean of many is a prediction. A state's shares are as our DFT code divides it among the atoms, and another division would give other shares.", "caution": "Some of these results are doubtful; see the notes after them.", "zero_of_the_shifts": "The blank only adds HfO₂ to HfO₂, which should shift nothing, yet its vacuum step lies 0.26 ± 0.05 V from that of the stack with no layer, for an unknown cause. So the zero of these shifts is unsure by about that much, and those from the blank were mostly more negative than the measured ones.", "threshold_shift_of_all_cells_V": {"mean": -0.629, "standard_error": 0.072, "cells": 127, "mean_from_the_stack_with_no_layer": -0.373}, "r2SCAN": {"vacuum_step_hafnia_less_silica_eV": -1.616, "slab_gap_eV": 4.066, "highest_filled_state_shares": {"O": 0.95, "Si": 0.0, "Hf": 0.02, "La": 0.0, "Sm": 0.01}, "lowest_empty_state_shares": {"O": 0.41, "Si": 0.01, "Hf": 0.06, "La": 0.22, "Sm": 0.29}, "threshold_shift_V": -0.307, "largest_force_left_eV_per_angstrom": 0.171, "dopants": {"La": {"effective_coordination_number": 5.59, "oxygen_bond_angstrom": 2.426, "share_of_its_oxygens_on_Si": 0.46, "share_of_its_oxygens_on_Hf": 0.58}, "Sm": {"effective_coordination_number": 4.71, "oxygen_bond_angstrom": 2.291, "share_of_its_oxygens_on_Si": 0.73, "share_of_its_oxygens_on_Hf": 0.27}}, "Si_O_Si_bridges": 41, "oxygens_on_one_Si": 14, "O_O_bonds": 0}, "structure_from_the_learned_potentials": {"cell_angstrom": [10.5, 10.5, 29.0], "elements": "O O O O O Si O Si O O O O Si O Si O Si O Si O O O O Si O Si Si Si O Si O O O Si O Si Si O Si Si O O Si O O Si O Si O O O O O O O Si Si O O O O Si O O O O O O Si O O Si O O O O Hf O Hf Hf Hf Hf O O O O O O O Hf O O O O O O Hf O Hf Hf O O O O O O Hf O O O O Hf O Hf O O O Hf O Hf O O O O Hf O O O O O Hf Hf Hf O O Hf Hf O O Hf O Hf Hf Hf O O La Sm O O La O O Sm O O La La O O O La La O", "tags": "11101000101010011001111111101001000111111101001000110011101000000100001011211122222121222121112122121111212211212121222222112212221211111211211211111111111111111111", "positions_angstrom": [[3.8, 1.958, 9.657], [2.448, 7.853, 9.872], [2.996, 6.984, 12.373], [7.817, 4.798, 7.852], [0.501, 4.77, 11.69], [1.522, 1.25, 6.101], [5.402, 3.393, 7.595], [4.64, 0.647, 6.232], [6.001, 9.651, 15.847], [2.52, 8.545, 5.281], [4.191, 4.506, 9.694], [1.077, 5.396, 6.582], [4.328, 0.495, 9.244], [9.558, 6.74, 7.813], [8.636, 4.002, 6.695], [9.622, 1.15, 9.489], [2.22, 8.081, 11.478], [3.071, 0.876, 5.987], [10.462, 2.067, 8.454], [2.763, 9.585, 11.917], [0.651, 7.998, 11.918], [7.699, 6.873, 9.71], [5.1, 1.637, 15.651], [9.398, 5.001, 11.561], [0.137, 2.282, 11.767], [9.894, 8.942, 12.39], [2.915, 10.095, 13.445], [1.106, 8.886, 5.998], [9.014, 6.503, 11.993], [4.436, 5.568, 5.6], [0.708, 10.421, 5.538], [0.838, 3.083, 9.464], [4.964, 9.688, 5.598], [10.241, 6.297, 6.393], [1.336, 2.779, 5.495], [5.597, 0.34, 14.844], [3.952, 3.174, 10.646], [8.189, 1.39, 11.716], [1.669, 1.846, 15.066], [9.659, 1.141, 11.151], [2.604, 3.399, 11.488], [9.263, 4.894, 9.922], [2.011, 4.146, 6.128], [10.381, 10.372, 11.815], [1.316, 8.785, 7.625], [4.153, 4.334, 8.079], [2.444, 3.241, 15.458], [5.995, 3.208, 6.07], [0.04, 7.7, 5.615], [4.352, 5.691, 7.22], [8.465, 8.84, 11.52], [9.613, 8.868, 13.992], [7.597, 3.036, 5.965], [9.241, 5.176, 5.726], [2.928, 10.233, 9.092], [1.045, 3.392, 11.037], [7.825, 7.366, 11.28], [9.753, 3.099, 7.436], [6.528, 7.189, 12.222], [5.626, 4.54, 5.206], [3.855, 8.33, 7.52], [4.02, 8.399, 5.89], [4.667, 7.1, 5.154], [5.421, 1.825, 5.466], [1.115, 1.322, 7.646], [5.347, 10.356, 10.272], [2.792, 3.655, 7.481], [5.012, 0.698, 7.816], [2.661, 8.774, 8.542], [3.067, 4.83, 5.086], [5.185, 2.956, 11.659], [8.626, 5.834, 8.781], [2.195, 0.264, 20.204], [5.757, 5.489, 20.199], [2.267, 1.93, 23.913], [9.065, 7.566, 16.606], [3.858, 9.424, 19.814], [6.39, 4.039, 14.366], [7.517, 8.328, 23.486], [2.265, 5.742, 22.391], [0.516, 8.329, 23.489], [0.517, 3.078, 23.488], [7.517, 6.855, 22.098], [9.326, 5.485, 20.253], [0.516, 9.58, 21.904], [3.722, 0.011, 18.176], [0.517, 1.607, 22.098], [5.768, 7.183, 23.912], [0.517, 4.33, 21.906], [5.812, 6.531, 18.244], [9.264, 9.622, 23.859], [0.569, 7.957, 18.258], [2.251, 5.449, 20.139], [7.201, 7.9, 18.71], [9.266, 1.93, 23.912], [1.836, 0.818, 16.307], [4.017, 8.328, 23.489], [7.516, 1.605, 22.098], [4.007, 3.964, 19.68], [5.766, 5.742, 22.39], [8.327, 2.402, 16.809], [9.148, 2.975, 19.696], [0.454, 5.429, 18.132], [5.925, 2.977, 19.525], [2.266, 7.181, 23.914], [7.65, 5.362, 18.232], [5.766, 0.492, 22.388], [9.266, 7.181, 23.914], [5.766, 10.32, 20.135], [2.217, 8.21, 20.034], [4.014, 4.328, 21.907], [0.498, 9.367, 19.814], [7.516, 9.579, 21.902], [2.362, 6.808, 18.494], [4.014, 9.578, 21.905], [4.283, 7.796, 18.708], [2.264, 9.623, 23.862], [2.266, 0.493, 22.389], [0.517, 6.856, 22.099], [9.266, 0.493, 22.387], [5.766, 1.932, 23.913], [5.766, 4.374, 23.864], [0.374, 0.11, 18.189], [7.856, 0.129, 18.197], [7.516, 3.077, 23.489], [4.017, 1.606, 22.099], [2.223, 2.92, 19.94], [4.016, 6.854, 22.102], [7.514, 4.329, 21.905], [2.263, 4.373, 23.865], [7.5, 4.195, 19.834], [9.267, 5.742, 22.389], [7.695, 9.505, 19.823], [9.325, 0.276, 20.29], [3.996, 5.289, 18.129], [2.22, 1.435, 18.355], [0.528, 4.106, 19.724], [9.266, 4.371, 23.862], [3.821, 2.67, 18.026], [2.46, 6.746, 14.381], [5.767, 9.623, 23.862], [9.335, 1.566, 18.257], [9.214, 6.832, 18.506], [4.016, 3.077, 23.49], [0.592, 2.784, 17.992], [0.128, 2.418, 14.937], [5.499, 5.188, 12.661], [6.148, 0.919, 11.864], [2.171, 1.008, 13.752], [3.951, 5.478, 14.37], [8.284, 2.638, 14.182], [9.31, 8.215, 20.01], [8.393, 4.087, 12.396], [0.621, 4.297, 16.119], [4.54, 10.404, 13.623], [6.897, 0.713, 13.945], [5.769, 1.139, 17.857], [0.582, 8.996, 16.113], [2.362, 8.908, 14.418], [2.338, 7.134, 16.471], [5.977, 6.48, 16.302], [4.697, 4.049, 15.958], [7.39, 7.914, 15.148], [0.812, 5.796, 14.635]]}, "structure_after_r2SCAN": {"cell_angstrom": [10.5, 10.5, 29.0], "elements": "O O O O O Si O Si O O O O Si O Si O Si O Si O O O O Si O Si Si Si O Si O O O Si O Si Si O Si Si O O Si O O Si O Si O O O O O O O Si Si O O O O Si O O O O O O Si O O Si O O O O Hf O Hf Hf Hf Hf O O O O O O O Hf O O O O O O Hf O Hf Hf O O O O O O Hf O O O O Hf O Hf O O O Hf O Hf O O O O Hf O O O O O Hf Hf Hf O O Hf Hf O O Hf O Hf Hf Hf O O La Sm O O La O O Sm O O La La O O O La La O", "tags": "11101000101010011001111111101001000111111101001000110011101000000100001011211122222121222121112122121111212211212121222222112212221211111211211211111111111111111111", "positions_angstrom": [[4.294, 1.679, 10.066], [2.477, 7.793, 9.795], [3.002, 6.946, 12.224], [7.817, 4.798, 7.852], [0.665, 4.866, 11.532], [1.522, 1.25, 6.101], [5.402, 3.393, 7.595], [4.64, 0.647, 6.232], [6.158, 9.468, 15.758], [2.52, 8.545, 5.281], [4.194, 4.355, 9.692], [1.077, 5.396, 6.582], [4.474, 0.279, 9.252], [9.558, 6.74, 7.813], [8.636, 4.002, 6.695], [9.635, 1.143, 9.484], [2.263, 8.077, 11.379], [3.071, 0.876, 5.987], [10.462, 2.067, 8.454], [2.899, 9.543, 11.805], [0.685, 8.169, 11.715], [7.709, 6.892, 9.705], [5.372, 1.465, 15.479], [9.557, 5.082, 11.547], [0.061, 2.431, 11.717], [9.955, 9.034, 12.319], [3.082, 9.99, 13.342], [1.106, 8.886, 5.998], [9.148, 6.602, 11.887], [4.436, 5.568, 5.6], [0.708, 10.421, 5.538], [0.869, 3.084, 9.411], [4.964, 9.688, 5.598], [10.241, 6.297, 6.393], [1.336, 2.779, 5.495], [5.808, 0.127, 14.709], [4.062, 3.11, 10.758], [8.13, 1.562, 11.605], [1.882, 1.733, 14.932], [9.619, 1.248, 11.131], [2.619, 3.193, 11.436], [9.22, 4.872, 9.943], [2.011, 4.146, 6.128], [10.323, 10.563, 11.96], [1.316, 8.785, 7.625], [4.153, 4.334, 8.079], [2.622, 3.165, 15.247], [5.995, 3.208, 6.07], [0.04, 7.7, 5.615], [4.352, 5.691, 7.22], [8.558, 8.941, 11.404], [9.737, 8.829, 13.918], [7.597, 3.036, 5.965], [9.241, 5.176, 5.726], [2.969, 10.236, 9.099], [1.095, 3.41, 10.969], [7.913, 7.464, 11.24], [9.753, 3.099, 7.436], [6.726, 7.293, 12.318], [5.626, 4.54, 5.206], [3.855, 8.33, 7.52], [4.02, 8.399, 5.89], [4.667, 7.1, 5.154], [5.421, 1.825, 5.466], [1.115, 1.322, 7.646], [5.542, 9.952, 10.086], [2.792, 3.655, 7.481], [5.012, 0.698, 7.816], [2.661, 8.774, 8.542], [3.067, 4.83, 5.086], [5.252, 3.057, 11.837], [8.626, 5.834, 8.781], [2.505, 0.032, 20.004], [6.091, 5.253, 20.01], [2.59, 1.677, 23.709], [9.416, 7.227, 16.401], [4.189, 9.206, 19.598], [6.775, 3.762, 14.456], [7.84, 8.075, 23.282], [2.588, 5.488, 22.187], [0.84, 8.076, 23.285], [0.84, 2.824, 23.284], [7.84, 6.602, 21.894], [9.625, 5.242, 20.062], [0.839, 9.326, 21.7], [4.038, -0.204, 17.979], [0.84, 1.353, 21.895], [6.091, 6.93, 23.708], [0.84, 4.076, 21.702], [6.141, 6.29, 18.036], [9.588, 9.369, 23.656], [0.894, 7.701, 18.089], [2.584, 5.208, 19.946], [7.536, 7.64, 18.522], [9.589, 1.677, 23.708], [2.161, 0.699, 16.137], [4.34, 8.074, 23.286], [7.839, 1.352, 21.894], [4.329, 3.729, 19.491], [6.089, 5.488, 22.186], [8.539, 2.102, 16.696], [9.443, 2.726, 19.524], [0.752, 5.197, 17.986], [6.233, 2.74, 19.344], [2.589, 6.928, 23.711], [7.967, 5.107, 18.02], [6.089, 0.239, 22.184], [9.59, 6.928, 23.71], [6.094, 10.086, 19.928], [2.553, 7.987, 19.842], [4.338, 4.074, 21.703], [0.827, 9.13, 19.609], [7.839, 9.325, 21.699], [2.713, 6.579, 18.335], [4.338, 9.324, 21.701], [4.628, 7.568, 18.531], [2.587, 9.37, 23.659], [2.589, 0.239, 22.185], [0.84, 6.602, 21.895], [9.59, 0.24, 22.183], [6.09, 1.679, 23.709], [6.089, 4.12, 23.661], [0.684, -0.152, 17.966], [8.191, -0.172, 17.983], [7.84, 2.824, 23.285], [4.34, 1.352, 21.896], [2.546, 2.687, 19.757], [4.339, 6.601, 21.898], [7.837, 4.075, 21.701], [2.587, 4.119, 23.662], [7.812, 3.955, 19.634], [9.59, 5.489, 22.186], [8.011, 9.249, 19.618], [9.645, 0.043, 20.077], [4.345, 5.062, 17.945], [2.544, 1.22, 18.156], [0.835, 3.845, 19.531], [9.589, 4.118, 23.658], [4.135, 2.459, 17.832], [2.864, 6.608, 14.191], [6.09, 9.37, 23.658], [9.655, 1.308, 18.094], [9.526, 6.587, 18.339], [4.34, 2.824, 23.286], [0.873, 2.539, 17.844], [0.326, 2.238, 14.84], [6.23, 4.995, 12.684], [6.091, 0.79, 11.713], [2.345, 0.909, 13.596], [4.362, 5.34, 14.088], [8.509, 2.319, 14.146], [9.635, 7.983, 19.825], [8.643, 4.232, 12.559], [0.75, 4.31, 15.853], [4.702, 10.266, 13.515], [7.112, 0.379, 13.779], [6.114, 0.935, 17.666], [0.84, 8.706, 15.95], [2.616, 8.77, 14.31], [2.673, 6.834, 16.314], [6.29, 6.312, 16.099], [4.878, 3.858, 15.769], [7.643, 7.829, 15.0], [1.133, 5.803, 14.346]]}, "notes_on_the_results": {"known_limit": "Where our DFT code holds a lanthanide's 4f shell in the core, it uses pslibrary's PAW files with an added f projector. That projector was set by agreement with VASP, so a repeat in VASP isn't wholly independent. "}, "run_times": ["melt and quench of 2 cells with the learned potential PET-MAD, 64 runs (164 atoms): 2,258 to 6,462 s each on 4 vCPUs (AMD EPYC, Intel Xeon).", "r²SCAN relaxation in our DFT code, 128 runs (164 atoms): 135 to 974 s each on 16 vCPUs (AMD EPYC, Intel Xeon).", "HSE06 single point in our DFT code, 4 runs (164 atoms): 419 to 680 s each on 16 vCPUs (AMD EPYC, Intel Xeon)."]}